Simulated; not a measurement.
{"formula": "Ni2NbSn", "space_group": "Fm-3m", "property": "relaxed structure and ground state", "method": {"name": "vdW-DF3-opt2", "program": "VASP 6.6.1", "in_general": "The crystal is relaxed with density functional theory in VASP, a plane-wave PAW code, using vdW-DF3-opt2, a nonlocal van der Waals functional, with spin. DFT starts from a learned potential's guess (PET-MAD or PET-OMat) where that lies near the starting structure, and from the starting structure too where the guess goes far. A few collinear magnetic orders are tried wherever a moment survives, and the relaxation keeps the starting symmetry unless such an order lowers it. All this is at 0 K, for perfectly ordered crystals, without zero-point energy, spin–orbit coupling or a Hubbard U. VASP gives the energies, forces and stresses, and our own optimiser moves the atoms and the cell, with the stress corrected for the finite cutoff."}, "structure": {"cell": {"a": 6.157}, "sites": [["Ni", "8c", 0.25, 0.25, 0.25], ["Nb", "4a", 0, 0, 0], ["Sn", "4b", 0.5, 0.5, 0.5]], "relaxed_in": "vdW-DF3-opt2", "starting_structure": "a measured one from the Crystallography Open Database", "before_relaxation": {"space_group": "Fm-3m", "cell": {"a": 6.179}, "sites": [["Ni", "8c", 0.25, 0.25, 0.25], ["Nb", "4a", 0, 0, 0], ["Sn", "4b", 0.5, 0.5, 0.5]]}}, "values": {"volume_Å3_per_atom": 14.59, "density_g_per_cm3": 9.36, "formation_energy_eV_per_atom": -0.219, "band_gap_eV": 0.0, "magnetic_order": "none"}, "measured": ["Measured at an unlisted temperature: a = 6.179 Å (Wernick et al., Materials Letters 2, 90, 1983; COD 1539316). The relaxed volume is 1.1% smaller."], "notes_on_the_results": {"notes": ["Relaxed Ni₂NbSn: space group Fm-3m, 4 atoms in the primitive cell, 14.59 Å³ per atom, 9.36 g/cm³", "Neighbours: Ni has 4 Sn at 2.67 Å, 4 Nb at 2.67 Å and 6 Ni at 3.08 Å. Nb has 8 Ni at 2.67 Å and 6 Sn at 3.08 Å. Sn has 8 Ni at 2.67 Å and 6 Nb at 3.08 Å.", "Formation energy: −0.219 eV per atom, from ferromagnetic fcc Ni (space group Fm-3m), bcc Nb (space group Im-3m) and white Sn (space group I4_1/amd; vdW-DF3-opt2 puts this form 13 meV per atom lower than grey Sn).", "Magnetism: no moments. No lower state came from starting with parallel or opposed spins.", "Band gap (vdW-DF3-opt2): none, so it is a metal. The density of states at the Fermi level, averaged over about 0.1 eV, is 0.59 per eV per atom."]}, "run_times": {"this_calculation": ["VASP, vdW-DF3-opt2 single point, 8 runs (light settings): from 31 s (4 atoms, 432 k-points) to 3.2 min (8 atoms, 256 k-points, spin-polarised) on 16 vCPUs, summing to 11 min.", "The learned potential PET-OMat, finite-difference Hessian to precondition DFT's relaxation, 2 runs (4 atoms): 8 to 10 s each on 4 vCPUs (Intel Xeon).", "VASP, vdW-DF3-opt2 relaxation, 2 runs (4 atoms): 2.3 min (12×12×12 k-mesh, 3 steps) and 3.9 min (7×7×7 k-mesh, 5 steps) on 16 vCPUs (AMD EPYC).", "VASP, vdW-DF3-opt2 single point with band energies (4 atoms, 9×9×9 k-mesh, bands at 72 k-points): 67 s on 16 vCPUs (Intel Xeon).", "Together these used 4.9 vCPU-hours."]}}